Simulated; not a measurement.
{"formula": "PtAsP", "space_group": "P2_1/c", "property": "electric field gradients and quadrupole couplings", "method": {"name": "r²SCAN", "program": "dft", "known_error": "In our tests on 74 crystals, 83 quadrupole couplings of various elements lay typically 10% from the measured ones, and within 25% four times in five, though small ones can be far off."}, "notes": ["The gradients are for atoms at rest. Vzz is the tensor's principal value of largest size. A coupling is the size of eQVzz/h, for the isotope's tabulated quadrupole moment Q (Stone, IAEA, INDC(NDS)-0833, 2021).", "Spin–orbit coupling is left out, which can move the gradients at and beside Pt. In our tests it moved some heavy elements' by next to nothing, and Bi's in Bi₂Se₃ by over half."], "caution": "Some of these results are doubtful; see the notes after them.", "structure": {"cell": {"a": 6.023, "b": 5.875, "c": 6.016, "beta": 102.17}, "sites": [["Pt", "4e", 0.2387, 0.0096, 0.246], ["As", "4e", 0.3464, 0.6176, 0.154], ["P", "4e", 0.1471, 0.1172, 0.8526]], "relaxed_in": "r²SCAN", "starting_structure": "a calculated one from the Alexandria database"}, "values": {"sites": {"Pt": {"Vzz_1e21_V_per_m2": null}, "As": {"Vzz_1e21_V_per_m2": 8.01, "asymmetry": 0.62, "Vzz_axis": "towards a neighbouring P", "isotope": "75As", "quadrupole_coupling_size_MHz": 60.2, "highest_NQR_line_MHz": 32.0}, "P": {"Vzz_1e21_V_per_m2": 3.5, "asymmetry": 0.38}}}, "ground_state": {"method": "r²SCAN", "program": "dft", "energy_above_hull_meV_per_atom": 54, "magnetic_order": "none"}, "notes_on_the_results": {"notes": ["In 10²¹ V/m², Vzz comes out as +7.06 (asymmetry 0.67) at Pt. That isn't given as a value, since it's what is left of large parts that cancel, on which our codes have disagreed.", "By Löwdin's projections, As's p orbital along the axis of Vzz holds 1.01 electrons, and the two across it 1.23 each on average. These counts move charge from anions to cations, so they compare only between sites with like neighbours, and to about 0.03 electron. In our tests such counts followed large changes of a gradient, but not always those of about 10%.", "At P, a coarser mesh of k-points may change the gradient by up to a quarter, or by 0.04 × 10²¹ V/m² where it is small.", "The remaining notes are on the crystal's structure and ground state.", "Another structure of this formula, one from the Materials Project in space group P2_13, lies 36 meV per atom below the crystal."]}, "run_times": {"this_property": ["r²SCAN single point with electric field gradients, 2 runs (12 atoms): 10 s (448 k-points) and 23 s (924 k-points) on 16 vCPUs (AMD EPYC).", "r²SCAN single point (12 atoms, 448 k-points): 20 s on 16 vCPUs (AMD EPYC).", "Together these used 14 vCPU-minutes."]}}